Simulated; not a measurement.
{"formula": "TiCuGa", "space_group": "Imma", "property": "Bader charges", "method": {"name": "r²SCAN, with Bader's analysis of the density", "program": "our DFT code", "known_error": "In our tests on over 100 crystals, our DFT code's and VASP's mean charges of an element differed by 0.01 e in the median, and by about 0.3 e at most, in perchlorates, where our DFT code's match a calculation with all the electrons."}, "notes": ["A Bader charge is not an oxidation state: in a salt it's usually smaller, and in an alloy it also counts how the atoms share the space.", "Our own script averages the atoms' charges, and gives any maximum of the density on a bond between two like atoms of a non-metal or metalloid to those atoms.", "Electrons between the atoms, as in an electride, count as an atom's unless the density has a maximum there.", "The remaining notes are on the crystal's structure and ground state.", "r²SCAN can give a metal moments that are too large, or that the real one lacks, and can choose the wrong order."], "values": {"mean_charges_e": {"Ti": 1.17, "Cu": -0.65, "Ga": -0.51}, "mean_basin_volumes_Å3": {"Ti": 12.1, "Cu": 14.6, "Ga": 16.1}}, "structure": {"cell": {"a": 4.907, "b": 5.041, "c": 6.909}, "sites": [["Ti", "4e", 0, 0.25, 0.6266], ["Cu", "4c", 0.25, 0.25, 0.25], ["Ga", "4a", 0, 0, 0]], "relaxed_in": "r²SCAN", "starting_structure": "a calculated one from the Alexandria database"}, "ground_state": {"method": "r²SCAN", "program": "our DFT code", "energy_above_hull_meV_per_atom": 0, "magnetic_order": "ferromagnetic"}, "run_times": {"this_property": ["Our DFT code, r²SCAN single point with Bader charges (6 atoms, 1,024 k-points, spin-polarised): 61 s on 4 vCPUs (Intel Xeon)."]}}